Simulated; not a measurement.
{"formula": "FeNi2", "space_group": "C2/m", "property": "relaxed structure and formation energy", "method": {"name": "r²SCAN", "program": "dft", "known_error": "On magnetic metals in our tests, it missed measured formation enthalpies by 0.08 eV per atom and volumes by 2% on average. Its competing phases and elements may have used one too. Put on one zero, their energies agreed within 0.13 meV per atom in nine of ten, but about one magnetic run in fifty ended in another state."}, "notes": ["A learned potential took the relaxation's first steps, and DFT finished it. No distortion of lower symmetry was looked for, except any that an order of spins or orbitals brings, so the crystal may be unstable against one.", "The hull is built from a list of measured and predicted phases of these elements, in the same method. Most of those were relaxed by a learned potential and then loosely by DFT, which in a few left the potential's cell as it was.", "In our tests the cohesive energies of 22 transition metals missed by 0.4 eV per atom on average, and a compound carries its elements' errors in proportion.", "The states at the Fermi level are averaged over about 0.1 eV.", "A label such as Ni1 counts that element's sites, in the structure's order.", "The formation energy is relative to ferromagnetic bcc Fe and ferromagnetic fcc Ni.", "r²SCAN puts the magnetic metals Cr, Fe and Co too low in energy beside many of their compounds, so one that has been made can seem unstable, most of all where that element is among its competing phases. In our tests, the formation energies of CoSb, Co₂P, Zr₂Co, HfCo₂, FeGe, FeSi and Cr₃Si lay about 0.1 to 0.2 eV per atom above measured ones, but those of Pt's alloys with Cr or Fe (CrPt₃, FePt, FePt₃ and Fe₃Pt) lay about as far below.", "r²SCAN can give a metal moments that are too large, or that the real one lacks, and can choose the wrong order."], "values": {"formation_energy_eV_per_atom": -0.098, "energy_above_hull_meV_per_atom": 23, "cohesive_energy_eV_per_atom": 4.76, "band_gap_eV": 0.0, "states_at_fermi_level_per_eV_per_atom": 0.63, "unenhanced_sommerfeld_coefficient_mJ_per_K2_per_mol_of_atoms": 1.48, "density_g_per_cm3": 8.71, "volume_Å3_per_atom": 11.01, "magnetic_order": "ferromagnetic", "kind_of_order_is_decided_in_this_method": true, "net_moment_μB_per_formula_unit": 4.45, "dimensions_of_bonding": 3, "is_polar": false, "nearest_neighbours_Å": {"Fe–Ni": 2.46}, "neighbours": {"Fe": "10 Ni at 2.46 to 2.56 Å and 2 Fe at 2.63 Å [cuboctahedron]", "Ni1": "6 Fe (4 at 2.48 and 2 at 2.56 Å) and 6 Ni (2 at 2.49 and 4 at 2.50 Å) [cuboctahedron]", "Ni2": "4 Fe at 2.46 Å and 8 Ni (4 at 2.49 and 4 at 2.51 Å) [cuboctahedron]", "Ni3": "5 Fe (3 at 2.46, 1 at 2.47 and 1 at 2.50 Å) and 7 Ni at 2.49 to 2.55 Å [cuboctahedron]"}, "lowest_mixture_of_other_formulas": [{"formula": "FeNi3", "space_group": "Pm-3m", "share_of_atoms": 0.667, "formation_energy_eV_per_atom": -0.13, "structure_is_from": "the Materials Project"}, {"formula": "FeNi", "space_group": "P4/mmm", "share_of_atoms": 0.333, "formation_energy_eV_per_atom": -0.105, "structure_is_from": "the Materials Project"}], "energy_above_that_mixture_meV_per_atom": 23}, "measured": ["Measured on FeNi2 (awaruite, Pm-3m): density 8.1 g/cm³ (natural mineral, specific gravity, minor Co, S and SiO2).", "Measured on FeNi2 (alloy, Fm-3m): saturation moment per atom 1.444 μB (2 K, SQUID)."], "structure": {"cell": {"a": 7.839, "b": 3.545, "c": 4.971, "beta": 106.89}, "sites": [["Fe", "4i", 0.3406, 0, 0.1814], ["Ni", "2a", 0, 0, 0], ["Ni", "2c", 0, 0, 0.5], ["Ni", "4i", 0.3319, 0, 0.6742]], "relaxed_in": "r²SCAN", "before_relaxation": {"source": "a calculated one from the Alexandria database", "space_group": "C2/m", "cell": {"a": 7.944, "b": 3.537, "c": 5.026, "beta": 108.02}, "sites": [["Fe", "4i", 0.3371, 0, 0.1762], ["Ni", "2a", 0, 0, 0], ["Ni", "2c", 0, 0, 0.5], ["Ni", "4i", 0.333, 0, 0.671]]}}, "notes_on_the_results": {"notes": ["Another structure of this formula, one from Alexandria in space group I4_1/amd, lies 8 meV per atom below the crystal. That structure has a formation energy of −0.106 eV per atom and 10.9 Å³ per atom, and is listed with 12 atoms in its primitive cell. On its own mesh of k-points, that structure's gap is zero in r²SCAN."]}, "run_times": {"relaxation_and_ground_state": ["The learned potential PET-OMat, first guess at the structure, which DFT may not use (6 atoms): 7 s on 4 vCPUs (Intel Xeon).", "r²SCAN single point, 5 runs (6 atoms): from 11 s (162 k-points, spin-polarised) to 28 s (648 k-points, spin-polarised, light settings) on 4 vCPUs (AMD EPYC), summing to 91 s.", "r²SCAN single point, 13 runs (spin-polarised): from 12 s (12 atoms, 324 k-points, light settings) to 40 s (24 atoms, 162 k-points, light settings) on 16 vCPUs (AMD EPYC), summing to 4.3 min.", "r²SCAN relaxation, 4 runs (spin-polarised): from 15 s (6 atoms, 576 k-points, 5 steps) to 47 s (12 atoms, 315 k-points, 5 steps) on 16 vCPUs (AMD EPYC), summing to 1.9 min.", "r²SCAN single point (6 atoms, 648 k-points, spin-polarised, light settings): 60 s on 4 vCPUs (AMD EPYC).", "r²SCAN single point with band energies, 2 runs (6 atoms, 1,470 k-points, spin-polarised): 22 s (bands at 463 k-points) and 23 s (bands at 462 k-points) on 16 vCPUs (AMD EPYC).", "Together these used 2.1 vCPU-hours."]}}